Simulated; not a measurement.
{"fragment": "SiOC(CH3)(CHC(CH3)(O))", "formula": "SiC5H7O2", "face": "Ni(111)", "about": "Part of a network of reactions for the thermal atomic layer deposition of Ni on itself. The slab was cut from the crystal at rev-vdW-DF2's lattice (a = 3.497 Å), and is 6.1 Å thick, with its lowest 50% of atoms held. It's a magnet in rev-vdW-DF2, with up to 0.7 μB on an atom, and the learned potentials that proposed its structures take no spin. In rev-vdW-DF2's tests of this slab with Cl, CO and an adatom, a finer k-mesh than the energies' moved an energy of adsorption by up to 0.01 eV (0.8%), a wider cell (where the site was the same) by 0.007 eV (0.4%), and more held layers by 0.01 eV (0.6%), where the percentages are of those energies' mean size. r²SCAN+rVV10 makes the clean slab a stronger magnet than rev-vdW-DF2 does (0.81 μB an atom against 0.65), and can stand apart on it: counted from CH₄ and H₂, it puts a C atom 0.48 eV higher, against at most 0.13 on the pure metals without spin.", "method": "Plane-wave PAW DFT. rev-vdW-DF2 made the structures and vibrations, from starts that learned potentials proposed, and r²SCAN+rVV10, optB88-vdW and RPBE are single points on those structures. optB88-vdW is close kin to rev-vdW-DF2, so their agreement shows little, and RPBE has no dispersion, so it binds large fragments too weakly. A star marks what is adsorbed. Each fragment is alone in its cell on a clean face, where a film that grows is crowded and rough. Energies are electronic, with no zero-point energy unless they say so. The slab is Ni64, with its lowest 32 atoms held, in a cell of 0.85 nm² by 22.5 Å, with a dipole correction. Its k-mesh is 2×2 shifted for structures and 3×3 shifted for energies, which are extrapolated from a Gaussian smearing of 0.2 eV. Each energy had a search for lower electronic states. rev-vdW-DF2's also tested for a magnet, and the other methods have spin only where it found one. Free molecules and solids were relaxed in rev-vdW-DF2 too, in cells and meshes of their own, and each method has one cutoff for them and the slab. Atoms count as bonded within 1.22 times the sum of their covalent radii plus 0.1 Å, and hollows of different stacking aren't told apart. Wavenumbers are with the slab held still, so by the reduced mass the stretch of a bond to one of its atoms is too low, by up to about half where that atom is much the lighter.", "search": "The learned potential PET-MAD relaxed 112 starts, which were made by docking it at random sites. It then tried 96 changes to the lowest. Another learned potential relaxed 144 more starts. DFT relaxed 5 of the proposed structures.", "known_errors": ["Against 9 binding energies of H, O and small molecules on Ru, Rh and Ir, derived from measurements, the mean absolute error was 0.33 eV (29% of the mean size) in rev-vdW-DF2, 0.49 (43%) in r²SCAN+rVV10, 0.33 (29%) in optB88-vdW and 0.29 (25%) in RPBE. In rev-vdW-DF2, all of them were too strong. RPBE's error is mostly that of NH₃ and two alkanes, which it binds too weakly or not at all. In rev-vdW-DF2, 7 differences between them of over 0.2 eV (0.61 on average) were 25% off, and 100% had the right sign. So rev-vdW-DF2 missed our pass mark (0.2 eV and 25%, with differences under 50% off and 85% right in sign). Trends between faces are barely tested. No measured case had a halogen, a precursor or a large ligand, or was on Mo or a compound.", "A random 75 early fragments were searched again, about three times as hard and from another seed. In rev-vdW-DF2 that found a state over 0.1 eV lower (3% of a mean formation energy) in 6 of them, by at most 0.8 eV. The larger ones among them had had about 50 to 65 starts on PET-MAD, where later ones have 112."], "first_starts_that_became_something_else_on_PET-MAD": {"cyclo[C(CH3)(CHC(CH3)(O))OSi]*": 26, "cyclo[C(CH3)CHC(CH3)OSiO]*": 8, "[CH3][C]([O])[CH]1[Si]2[O][C]12[CH3]*": 1}, "formation_energy_eV": {"reaction": "5 CH4(g) + 2 H2O(g) + SiH4(g) → SiOC(CH3)(CHC(CH3)(O))* + 10.5 H2(g)", "rev-vdW-DF2": 3.04, "r²SCAN+rVV10": 3.54, "optB88-vdW": 3.02, "RPBE": 6.07, "range": "3.05 eV, 78% of their mean size (0.52 eV without RPBE)", "signs": "agree"}, "in_rev-vdW-DF2": {"bonded": "C to 1 Ni (×3); O to 2 Ni; Si to 4 Ni", "bonds_to_the_slab_Å": {"C5–Ni(s)": [1.99], "O6–Ni(s)": [2.02, 2.05], "C7–Ni(s)": [2.16], "C9–Ni(s)": [2.05], "Si15–Ni(s)": [2.15, 2.16, 2.34, 2.68]}, "own_bonds_Å": {"C1–C5": 1.51, "C5–O6": 1.36, "C5–C7": 1.47, "C7–C9": 1.44, "C9–C10": 1.5, "C9–O14": 1.43, "O14–Si15": 1.69}, "bader_charge_e": -0.04, "bader_charges_e": {"C1": 0.02, "C5": 0.5, "O6": -1.03, "C7": -0.12, "C9": 0.37, "C10": 0.03, "O14": -1.3, "Si15": 1.28}, "work_function_eV": {"clean": 5.33, "with_it": 4.43}, "d_band_centre_of_the_bonded_atoms_when_clean_eV": -1.46, "moment_of_the_cell_μB": {"clean": 41.45, "with_it": 39.24}, "largest_move_of_a_slab_atom_Å": 0.3, "wavenumbers_cm-1": "85 99 119 159 178 192 211 217 237 244 262 298 301 365 393 413 457 524 584 743 766 822 879 925 967 986 999 1060 1141 1209 1250 1342 1344 1353 1405 1407 1416 1422 2906 2908 2966 2970 3006 3021 3047", "poses_and_their_eV_above_it_on_the_structures_mesh": [["C to 1 Ni (×3); O to 2 Ni; Si to 4 Ni", 0.0], ["C to 1 Ni (×3); O to 2 Ni; Si to 4 Ni", 0.04], ["C to 1 Ni (×2); O to 2 Ni; C to 2 Ni; Si to 3 Ni", 0.17], ["C to 1 Ni (×2); O to 2 Ni; Si to 3 Ni", 0.19]], "structure_Å": "C1 0.00 0.00 2.90; H2 -0.21 0.39 3.91; H3 0.95 0.43 2.55; H4 0.10 -1.09 2.95; C5 -1.13 0.41 1.98; O6 -1.16 1.72 1.64; C7 -2.38 -0.37 2.05; H8 -2.23 -1.41 2.37; C9 -3.69 0.15 2.33; C10 -3.96 1.51 2.93; H11 -3.22 2.25 2.62; H12 -4.97 1.86 2.66; H13 -3.93 1.39 4.03; O14 -4.61 -0.80 2.86; Si15 -5.59 -1.32 1.59; Ni(s) -1.07 -0.18 0.08; Ni(s) -2.33 2.10 0.05; Ni(s) 0.15 2.05 0.10; Ni(s) -3.59 -0.09 0.30; Ni(s) -7.21 -2.21 0.16; Ni(s) -4.70 -2.32 -0.09; Ni(s) -6.05 0.00 -0.06"}, "run_times": ["a search for a fragment's poses with the learned potential PET-MAD (79 atoms): 706 s on 16 vCPUs (AMD EPYC).", "relaxations with a learned potential, and not DFT (79 atoms): 32 s on one shared H100.", "rev-vdW-DF2 relaxation of a slab, 6 runs (64 to 79 atoms): 78 to 392 s each on 16 vCPUs (AMD EPYC, Intel Xeon).", "rev-vdW-DF2 single point on a slab, with a search for lower electronic states, 3 runs (64 to 79 atoms): 145 to 168 s each on 16 vCPUs (AMD EPYC, Intel Xeon).", "r²SCAN+rVV10 single point on a slab, with a search for lower electronic states, 2 runs (64 to 79 atoms): 450 to 550 s each on 16 vCPUs (AMD EPYC, Intel Xeon).", "optB88-vdW single point on a slab, with a search for lower electronic states, 2 runs (64 to 79 atoms): 158 to 305 s each on 16 vCPUs (AMD EPYC, Intel Xeon).", "RPBE single point on a slab, with a search for lower electronic states, 2 runs (64 to 79 atoms): 239 to 316 s each on 16 vCPUs (Intel Xeon).", "rev-vdW-DF2 force constants of an adsorbate by finite differences in the DFT code, 3 runs (79 atoms): 679 to 1,831 s each on 16 vCPUs (AMD EPYC, Intel Xeon)."]}